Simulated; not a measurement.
{"formula": "Cu6SnWS8", "space_group": "F-43m", "property": "vacancy", "of": {"defect": "Sn vacancy", "ends_as": "Cu on Sn's site beside a vacancy of Cu", "charge": 0}, "method": {"name": "r²SCAN supercell, relaxed in a fixed cell", "program": "dft", "known_error": "In 25 pure metals the vacancy's energy was 0.3 eV from the measured one on average and up to 1.1 eV off, and five vacancies other than O's in compounds with a gap were 0.2 to 1.1 eV too low; no alloy or metallic compound was checked, and of magnetic compounds only two oxides, whose O vacancies were 0.3 and 0.9 eV too high."}, "notes": ["It is in a supercell of 64 atoms that repeats every 10.8 Å.", "In the compound the chemical potential of Sn is at most its element's, and wherever it is lower, the vacancy costs less by as much.", "Only the neutral defect was calculated, though in a crystal with a gap a charged one may cost less.", "The values leave out spin–orbit coupling.", "The remaining notes are on the crystal's structure and ground state.", "r²SCAN puts Cu's and Ag's filled d levels too high, so such a compound's gap is typically 0.6 to 1.1 eV too narrow, and can close."], "caution": "The crystal's structure or ground state is in some doubt; see the notes after the results.", "values": {"formation_energy_with_its_atom_put_in_its_element_eV": 2.8, "the_same_with_no_atom_moved_eV": 4.4, "element_as": "grey Sn (space group Fd-3m)", "change_of_net_moment_muB": 0.0}, "structure": {"cell": {"a": 10.808}, "sites": [["Cu", "24f", 0.2515, 0, 0], ["Sn", "4c", 0.25, 0.25, 0.25], ["W", "4a", 0, 0, 0], ["S", "16e", 0.3803, 0.3803, 0.3803], ["S", "16e", 0.8795, 0.8795, 0.8795]], "relaxed_in": "r²SCAN", "starting_structure": "a calculated one from the Materials Cloud three-dimensional crystals database, as copied in the data set Massive Atomic Diversity"}, "ground_state": {"method": "r²SCAN", "program": "dft", "energy_above_hull_meV_per_atom": 0, "magnetic_order": "none"}, "notes_on_the_results": {"notes": ["Relaxing moves the nearest atoms: 4 S by 0.16 Å inwards on average. One Cu atom moves into the empty site and leaves its own, so the defect is an antisite beside a vacancy of Cu. The distances that shorten by 0.4 Å or more, to under 3.6 Å, are 1 Cu–S from 5.98 to 2.28 Å and 2 Cu–S from 4.54 to 2.30 Å.", "The crystal's gap in r²SCAN is 0.77 eV, and the vacancy leaves 4.0 empty states in it, about 0.2 eV above the valence band (from −0.1 to 0.3 eV in this cell).", "A learned potential (PET-OMat) gave DFT its first guess, and found no other low minimum by pushing the atoms around this vacancy. A further starting structure for DFT had a new bond between two of the vacancy's anions. That gave no clearly lower form. The potential also relaxed nearby atoms of other elements into the empty site. Only its lowest result was a further starting structure for DFT, with one Cu moved in from 3.8 Å away. That led to the lowest form. No run began with a new bond between the anions around the site that the Cu left, which might lower the form with the moved Cu. A form with the site still empty could persist behind a barrier, which wasn't calculated. Such a search can miss a still lower form. Also relaxed: the same site from its first guess, 1.13 eV higher (its largest move is Cu's 0.12 Å); the same site from a starting structure with bonded anions, 1.71 eV higher (its largest move is S's 0.90 Å and its shortest new contact is S–S at 2.19 Å). Part of that comparison is only on the relaxation's coarser k-points.", "The remaining notes are on the crystal's structure and ground state.", "Learned potentials relaxed some other structures of this formula and put them higher, and DFT didn't calculate them, so one may still be lower."]}, "run_times": {"this_property": ["The learned potential PET-OMat, relaxations of a supercell with a vacancy (63 atoms, 1 defect position): 44 s on 16 vCPUs (AMD EPYC).", "r²SCAN relaxation in a fixed cell, 4 runs (63 atoms, 3×3×3 k-mesh): from 26 s (5 steps) to 2.3 min (spin-polarised, 4 steps) on 16 vCPUs (AMD EPYC), summing to 6.2 min.", "r²SCAN single point, 8 runs (63 atoms): from 20 s (3×3×3 k-mesh) to 2.7 min (3×3×3 k-mesh, spin-polarised) on 16 vCPUs (AMD EPYC), summing to 9.9 min.", "r²SCAN single point (16 atoms, 108 k-points): 14 s on 4 vCPUs (AMD EPYC).", "r²SCAN relaxation in a fixed cell, 2 runs (3×3×3 k-mesh, 5 steps): 92 s (63 atoms) and 2.6 min (64 atoms) on 16 vCPUs (Intel Xeon).", "r²SCAN single point, 2 runs (63 atoms, 3×3×3 k-mesh, spin-polarised): 2.7 to 5.8 min each on 16 vCPUs (Intel Xeon).", "r²SCAN single point, 3 runs (63 atoms): from 2.6 min (32 k-points) to 12 min (3×3×3 k-mesh, spin-polarised) on 4 vCPUs (Intel Xeon), summing to 18 min.", "Together these used 9.1 vCPU-hours.", "Its runs, timed or not, include those on the perfect crystal, but not any shared ones behind its element's energy.", "Besides those, the learned potential PET-OMat, relaxations with an atom of another element moved into the empty site: 4 min on 16 vCPUs (AMD EPYC), for 64 vacancies at once."]}}